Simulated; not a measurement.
{"material": "amorphous Fe₈₁B₁₀C₉", "nominal_atomic_percent": {"B": 10.0, "C": 9.0, "Fe": 81.0}, "how_its_cells_were_made": "The learned potential PET-OMat-S 1.0 cooled 4 melts of about 100 atoms (starting temperature 2500 to 2600 K) at 67 to 72 K/ps, with its pressure corrected to DFT's, to 45% of their starting temperature, and then to 300 K in a few ps. VASP, in r²SCAN at one k-point, with collinear spin from a ferromagnetic start, then relaxed each glass's atoms and volume at 0 K. So fast a quench leaves more disorder than a real glass has, and the composition may really crystallise or unmix.", "cell": "Number 1 of 4. One cell's values scatter about the glass's.", "atoms_in_the_cell": {"B": 10, "C": 9, "Fe": 81}, "structure": {"method": "A learned potential's quench, relaxed in r²SCAN by VASP.", "cubic_cell_side_angstrom": 10.198, "positions_angstrom": {"B": [[6.1, 0.0, 9.33], [2.47, 0.81, 8.92], [5.66, 2.89, 10.13], [8.69, 1.26, 10.11], [3.82, 8.19, 9.67], [3.26, 1.3, 1.88], [1.16, 4.36, 7.19], [0.43, 9.33, 2.58], [2.77, 5.51, 1.26], [2.08, 3.78, 4.29]], "C": [[7.81, 7.54, 9.3], [0.82, 7.78, 9.03], [7.51, 7.65, 2.95], [6.85, 1.09, 2.77], [4.45, 9.77, 4.37], [4.39, 5.41, 7.11], [1.49, 6.78, 5.29], [5.87, 4.11, 3.03], [3.29, 8.82, 6.84]], "Fe": [[5.2, 8.68, 6.05], [2.85, 9.86, 0.52], [0.86, 8.58, 0.66], [4.99, 3.67, 6.43], [8.7, 3.54, 4.68], [9.7, 7.49, 5.6], [2.75, 5.37, 5.97], [3.22, 1.75, 3.94], [9.58, 4.42, 8.62], [6.83, 1.22, 0.78], [1.14, 1.16, 2.29], [0.55, 4.97, 5.17], [4.36, 9.94, 8.23], [8.99, 5.95, 3.65], [7.75, 3.17, 9.77], [4.52, 5.49, 2.35], [8.73, 1.28, 3.66], [6.73, 4.69, 4.95], [4.51, 1.24, 0.02], [5.27, 9.06, 0.7], [1.19, 4.58, 0.02], [4.72, 6.32, 0.01], [9.26, 0.21, 1.54], [2.18, 8.98, 8.52], [6.94, 9.92, 7.29], [2.48, 5.74, 3.56], [4.88, 6.18, 5.01], [1.02, 0.78, 7.11], [3.84, 7.19, 7.67], [9.57, 6.77, 9.71], [9.92, 2.97, 6.61], [0.48, 0.53, 9.68], [9.99, 2.69, 0.63], [3.25, 7.59, 1.69], [9.05, 10.08, 5.94], [7.44, 5.65, 9.09], [2.45, 2.9, 6.16], [7.48, 1.85, 5.99], [5.22, 8.05, 3.24], [5.48, 4.36, 8.66], [2.25, 2.14, 0.31], [6.65, 10.07, 4.56], [7.98, 7.71, 7.38], [0.86, 6.41, 7.53], [2.27, 6.7, 9.71], [7.2, 7.45, 5.01], [8.9, 8.86, 3.83], [0.85, 6.17, 1.72], [4.18, 3.9, 4.23], [7.49, 3.78, 7.34], [3.77, 4.0, 0.15], [0.71, 2.18, 4.58], [6.17, 6.19, 7.02], [9.87, 8.98, 8.01], [1.41, 8.51, 6.31], [7.18, 9.39, 2.18], [8.85, 5.02, 1.05], [3.2, 7.94, 4.8], [2.96, 4.69, 8.23], [4.99, 0.39, 2.63], [6.19, 1.86, 8.28], [2.99, 0.19, 5.75], [6.11, 2.36, 4.08], [7.03, 7.16, 0.89], [6.78, 5.88, 2.93], [0.97, 7.66, 3.58], [4.86, 2.78, 1.94], [5.96, 8.06, 8.8], [2.79, 9.59, 2.99], [5.05, 1.22, 6.03], [7.71, 3.23, 2.42], [8.65, 5.53, 6.41], [1.24, 2.71, 8.51], [0.13, 3.87, 2.83], [6.3, 4.58, 0.92], [3.71, 2.26, 8.12], [8.87, 1.44, 8.1], [2.45, 3.6, 2.22], [9.18, 7.75, 1.79], [0.84, 10.02, 4.51], [8.02, 9.45, 9.77]]}}, "density": {"method": "The volume that VASP's r²SCAN gave after the learned potential's quench.", "known_error": "Against 31 measured amorphous metals it was 3% high on average, and its root-mean-square error in a change was 9%.", "g_per_cm3": 7.42}}